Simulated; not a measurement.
{"formula": "Ba5Hf4S13", "space_group": "I4/mmm", "property": "effective masses", "method": {"name": "r²SCAN+rVV10 without spin–orbit coupling or phonons, as the bare bands' conductivity masses, averaged over each edge's carriers at 300 K", "program": "The DFT code and BoltzTraP2 26.3.1", "known_error": "In our tests against HSE06 with spin–orbit coupling, r²SCAN's mean masses were 8% off for the electrons of 12 semiconductors and 13% off for the holes of nine, which were mostly too light."}, "notes": ["A carrier's mass is the harmonic mean over directions.", "The distance to the next band is the least at one k-point, among the states within 0.1 eV of the edge.", "Values are capped at 50 mₑ. A heavier mass is only rough, and the interpolation's noise can make it far too light.", "Coordinates of k are in the reciprocal axes of the conventional cell."], "caution": "The crystal's structure or ground state is in some doubt; see the notes after the results.", "structure": {"cell": {"a": 4.965, "c": 45.407}, "sites": [["Ba", "2a", 0, 0, 0], ["Ba", "4e", 0, 0, 0.1072], ["Ba", "4e", 0, 0, 0.211], ["Hf", "4e", 0, 0, 0.3339], ["Hf", "4e", 0, 0, 0.4449], ["S", "2b", 0, 0, 0.5], ["S", "4e", 0, 0, 0.2792], ["S", "4e", 0, 0, 0.3903], ["S", "8g", 0, 0.5, 0.0546], ["S", "8g", 0, 0.5, 0.1632]], "relaxed_in": "r²SCAN+rVV10", "starting_structure": "a calculated one from the Materials Project"}, "values": {"electron_mass_mₑ": 0.29, "electron_masses_by_direction_mₑ": {"in the ab plane": 0.19, "along c": "over 50"}, "electron_density_of_states_mass_mₑ": 0.71, "effective_density_of_conduction_states_at_300_K_per_cm3": 1.5e+19, "conduction_bottom_at": "Γ", "distance_to_the_next_conduction_band_eV": 0.0, "hole_mass_mₑ": 1.7, "hole_masses_by_direction_mₑ": {"in the ab plane": 1.2, "along c": 6.8}, "hole_density_of_states_mass_mₑ": 3.5, "effective_density_of_valence_states_at_300_K_per_cm3": 1.7e+20, "valence_top_at": "zone-boundary point k = (0.5, 0.5, 0)", "distance_to_the_next_valence_band_eV": 0.0}, "ground_state": {"method": "r²SCAN+rVV10", "program": "dft", "energy_above_hull_meV_per_atom": 14, "magnetic_order": "none"}, "notes_on_the_results": {"notes": ["Electrons, whose edge lies at Γ: 0.19 mₑ in the ab plane and 250 along c, with a harmonic mean of 0.29. Their density-of-states mass, with all bands and valleys, is 0.71 mₑ. At the edge's own wavevector, the next band lies 0.01 eV higher. Among the states within 0.1 eV of the edge, that vertical distance falls to zero.", "Two bands meet at the valence top.", "The remaining notes are on the crystal's structure and ground state.", "At its size, the gap in r²SCAN+rVV10 is typically 20 to 40% too narrow, by our tests, and can be under half the real one."]}, "run_times": {"this_property": ["r²SCAN+rVV10 single point with band energies, 6 runs (22 atoms, 49 k-points): from 12 s (bands at 21 k-points) to 96 s (bands at 320 k-points) on 16 vCPUs (AMD EPYC), summing to 5.0 min.", "BoltzTraP2, band interpolation and Boltzmann transport (22 atoms, 14 bands, 471 irreducible k-points): 9 s on 4 vCPUs (AMD EPYC).", "Together these used 81 vCPU-minutes."]}}